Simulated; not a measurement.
{"series": "CH2C(O)CHC(CH2)O* → CH2C(CH)O* + CH2CO*, on the clean faces of conductors", "what_changes": "the face", "about": "These values are gathered from the members' own records, and the series may have further members that aren't given here. A pair of members is compared in the methods that have both. The methods disagree on it if two put it in opposite orders, each by more than any stated margin, and it's otherwise too close to tell if one is within that margin. Signs are counted likewise. A percentage is null where the mean size is within the margin. Agreement between methods doesn't show that they're right.", "quantities": [{"quantity": "the reaction's energy, in eV", "methods_and_checks": ["Plane-wave PAW DFT. rev-vdW-DF2 made the structures and vibrations, from starts that learned potentials proposed, and r²SCAN+rVV10, optB88-vdW and RPBE are single points on those structures. optB88-vdW is close kin to rev-vdW-DF2, so their agreement shows little, and RPBE has no dispersion, so it binds large fragments too weakly. A star marks what is adsorbed. Each fragment is alone in its cell on a clean face, where a film that grows is crowded and rough. Energies are electronic, with no zero-point energy unless they say so. Against 9 binding energies of H, O and small molecules on Ru, Rh and Ir, derived from measurements, the mean absolute error was 0.33 eV (29% of the mean size) in rev-vdW-DF2, 0.49 (43%) in r²SCAN+rVV10, 0.33 (29%) in optB88-vdW and 0.29 (25%) in RPBE. In rev-vdW-DF2, all of them were too strong. RPBE's error is mostly that of NH₃ and two alkanes, which it binds too weakly or not at all. In rev-vdW-DF2, 7 differences between them of over 0.2 eV (0.61 on average) were 25% off, and 100% had the right sign. So rev-vdW-DF2 missed our pass mark (0.2 eV and 25%, with differences under 50% off and 85% right in sign). Trends between faces are barely tested. No measured case had a halogen, a precursor or a large ligand, or was on Mo or a compound."], "members": [{"member": "Ni(111)", "rev-vdW-DF2": 0.86, "r²SCAN+rVV10": 1.05, "optB88-vdW": 0.94, "RPBE": 0.82}, {"member": "Ru(10-15)", "rev-vdW-DF2": 0.33, "r²SCAN+rVV10": 0.26, "optB88-vdW": 0.53, "RPBE": 0.35}], "agreement": {"margin": 0.05, "all methods but RPBE": {"on_each_member's_sign": {"agree": 2, "disagree": 0}, "on_each_pair's_order": {"agree": 1, "disagree": 0}}, "all methods": {"on_each_member's_sign": {"agree": 2, "disagree": 0}, "on_each_pair's_order": {"agree": 1, "disagree": 0}}, "r²SCAN+rVV10 against rev-vdW-DF2": {"on_each_member's_sign": {"agree": 2, "disagree": 0}, "on_each_pair's_order": {"agree": 1, "disagree": 0}, "mean_difference": 0.06, "mean_absolute_difference_as_percent_of_the_mean_size": 21.8, "mean_absolute_difference_in_changes_between_members_as_percent_of_their_mean_size": 49.1}, "optB88-vdW against rev-vdW-DF2": {"on_each_member's_sign": {"agree": 2, "disagree": 0}, "on_each_pair's_order": {"agree": 1, "disagree": 0}, "mean_difference": 0.14, "mean_absolute_difference_as_percent_of_the_mean_size": 23.5, "mean_absolute_difference_in_changes_between_members_as_percent_of_their_mean_size": 22.6}, "RPBE against rev-vdW-DF2": {"on_each_member's_sign": {"agree": 2, "disagree": 0}, "on_each_pair's_order": {"agree": 1, "disagree": 0}, "mean_difference": -0.01, "mean_absolute_difference_as_percent_of_the_mean_size": 5.0, "mean_absolute_difference_in_changes_between_members_as_percent_of_their_mean_size": 11.3}}}, {"quantity": "the barrier, as the rise from the reactants to the highest of them, the top and the products, in eV", "methods_and_checks": ["Plane-wave PAW DFT. rev-vdW-DF2 made the structures and vibrations, from starts that learned potentials proposed, and r²SCAN+rVV10, optB88-vdW and RPBE are single points on those structures. optB88-vdW is close kin to rev-vdW-DF2, so their agreement shows little, and RPBE has no dispersion, so it binds large fragments too weakly. A star marks what is adsorbed. Each fragment is alone in its cell on a clean face, where a film that grows is crowded and rough. Energies are electronic, with no zero-point energy unless they say so. Against 15 barriers of small molecules on Ru, Rh, Ir and NiAl, derived from measurements (three are those of functionals that match molecular beams, one of them RPBE), the mean absolute error was 0.41 eV (46% of the mean size) in rev-vdW-DF2, 0.50 (55%) in r²SCAN+rVV10, 0.35 (39%) in optB88-vdW and 0.16 (18%) in RPBE. On average rev-vdW-DF2 put the 7 from the gas 0.56 eV (77%) too low, the 5 splittings on the surface 0.29 eV (31%) too low and the 3 recombinations 0.28 eV (22%) too high. In rev-vdW-DF2, 29 differences between them of over 0.2 eV (0.87 on average) were 58% off, and 86% had the right sign. So rev-vdW-DF2 missed our pass mark (0.2 eV and 25%, with differences under 50% off and 85% right in sign). RPBE met it. Trends between faces are barely tested. No measured case had a halogen, a precursor or a large ligand, or was on Mo or a silicide."], "members": [{"member": "Ni(111)", "rev-vdW-DF2": 1.13, "r²SCAN+rVV10": 1.24, "optB88-vdW": 1.21, "RPBE": 1.1}, {"member": "Ru(10-15)", "rev-vdW-DF2": 1.11, "r²SCAN+rVV10": 1.1, "optB88-vdW": 1.24, "RPBE": 1.16}], "agreement": {"margin": 0.05, "all methods but RPBE": {"on_each_member's_sign": {"agree": 2, "disagree": 0}, "on_each_pair's_order": {"agree": 0, "disagree": 0, "too_close_to_tell": 1}}, "all methods": {"on_each_member's_sign": {"agree": 2, "disagree": 0}, "on_each_pair's_order": {"agree": 0, "disagree": 1}}, "r²SCAN+rVV10 against rev-vdW-DF2": {"on_each_member's_sign": {"agree": 2, "disagree": 0}, "on_each_pair's_order": {"agree": 0, "disagree": 0, "too_close_to_tell": 1}, "mean_difference": 0.05, "mean_absolute_difference_as_percent_of_the_mean_size": 5.4, "mean_absolute_difference_in_changes_between_members_as_percent_of_their_mean_size": null}, "optB88-vdW against rev-vdW-DF2": {"on_each_member's_sign": {"agree": 2, "disagree": 0}, "on_each_pair's_order": {"agree": 0, "disagree": 0, "too_close_to_tell": 1}, "mean_difference": 0.105, "mean_absolute_difference_as_percent_of_the_mean_size": 9.4, "mean_absolute_difference_in_changes_between_members_as_percent_of_their_mean_size": null}, "RPBE against rev-vdW-DF2": {"on_each_member's_sign": {"agree": 2, "disagree": 0}, "on_each_pair's_order": {"agree": 0, "disagree": 0, "too_close_to_tell": 1}, "mean_difference": 0.01, "mean_absolute_difference_as_percent_of_the_mean_size": 3.6, "mean_absolute_difference_in_changes_between_members_as_percent_of_their_mean_size": null}}}]}